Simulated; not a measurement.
{"formula": "Y4Ir3Ag", "space_group": "P4/mmm", "property": "plasma frequency and Fermi velocity", "method": {"name": "r²SCAN", "program": "The DFT code and BoltzTraP2 26.3.1", "known_error": "In our tests on 28 metals, its plasma frequencies missed the measured ones by 13% in the median and were mostly too high, most of all in the magnets Fe and FeSn, at 1.7 and 2.6 times the measured."}, "notes": ["BoltzTraP2 interpolated the bands from 1045 irreducible k-points. The sums over the Fermi surface are at 300 K, without spin–orbit coupling. The plasma frequency is Drude's, unscreened. All electrons are taken to have one mean free path λ, which isn't calculated. Correlations that make electrons heavier are left out.", "These are the figures of the magnetic order that is given, and can change much with that order."], "caution": "The crystal's structure or ground state is in some doubt; see the notes after the results.", "structure": {"cell": {"a": 4.901, "c": 6.909}, "sites": [["Y", "4i", 0, 0.5, 0.2415], ["Ir", "1a", 0, 0, 0], ["Ir", "1b", 0, 0, 0.5], ["Ir", "1c", 0.5, 0.5, 0], ["Ag", "1d", 0.5, 0.5, 0.5]], "relaxed_in": "r²SCAN", "starting_structure": "a calculated one from the Alexandria database"}, "values": {"plasma_frequency_eV": 4.64, "rms_fermi_velocity_1e5_m_per_s": 5.9, "resistivity_times_mean_free_path_1e-16_ohm_m2": 14.6, "lowest_plasma_frequency_eV": 3.97, "highest_plasma_frequency_eV": 4.95, "resistivity_times_mean_free_path_along_best_axis_1e-16_ohm_m2": 12.6, "resistivity_times_mean_free_path_along_worst_axis_1e-16_ohm_m2": 21.1}, "ground_state": {"method": "r²SCAN", "program": "dft", "energy_above_hull_meV_per_atom": 26, "magnetic_order": "antiferromagnetic", "kind_of_order_is_decided_in_this_method": false}, "notes_on_the_results": {"notes": ["The plasma frequency is 4.95 eV in the ab plane and 3.97 along c, with a root mean square of 4.64. On their own k-mesh, these sums have 0.49 states per eV and atom at the Fermi level.", "The resistivity times λ is 12.6 × 10⁻¹⁶ Ω m² in the ab plane and 21.1 along c, with a harmonic mean of 14.6.", "The remaining notes are on the crystal's structure and ground state.", "The crystal lies 26 meV per atom above another structure of this formula, one built by analogy with a form of Dy₄Ir₃Ag, in space group R-3m.", "The magnetic order is undecided, since the lowest states are too close to rank with confidence. DFT often gives a metal weak moments that the real one lacks, so this one's may not be real."]}, "run_times": {"this_property": ["r²SCAN single point with band energies, 12 runs (16 atoms, 250 k-points, spin-polarised): from 19 s (bands at 36 k-points) to 3.0 min (bands at 320 k-points) on 16 vCPUs, summing to 14 min.", "BoltzTraP2, band interpolation and Boltzmann transport, 5 runs (16 atoms, 20 bands): from 11 s (36 irreducible k-points) to 20 s (1,045 irreducible k-points) on 4 vCPUs (AMD EPYC), summing to 77 s.", "Together these used 3.8 vCPU-hours."]}}